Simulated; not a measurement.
{"formula": "Sn3F8", "space_group": "P2_1/c", "property": "Seebeck coefficient against doping and temperature", "of": {"carriers": "electrons"}, "method": {"name": "Boltzmann equation at a constant relaxation time, on r²SCAN's bands with spin–orbit coupling and without rVV10", "program": "The DFT code and BoltzTraP2 26.3.1", "known_error": "In our only tests with gaps over 1 eV in r²SCAN, on three oxides and TiCoSb, whose gaps reach 2.2 eV, it fell short of all 14 measured coefficients, typically by a third. Our checks add no k-points between the lines that a note describes, so a value can occasionally be off by several times what they show, above all where many bands cross near an edge, as in a supercell."}, "notes": ["Each mass is that of one parabolic band with as many electrons and the same conductivity or Seebeck coefficient.", "The values without an axis are for grains of all orientations side by side. In so low a symmetry the axes are the conductivity's principal ones, which are found anew at each doping and temperature.", "While one sign of carrier conducts, the coefficient depends on how the relaxation time changes with energy, and not on its length. The second set of values has scattering in proportion to the density of states, which in doped crystals missed measurements by more, nearly always falling short, and sometimes had the wrong sign.", "Doping only moves the Fermi level in the static crystal's bands, which is crude at 10²¹ per cm³. Phonon drag and polarons are left out, and whether the crystal can be so doped or so heated isn't calculated.", "The remaining notes are on the crystal's structure and ground state.", "The gap of a halide in r²SCAN+rVV10 is typically 25 to 35% too narrow, by our tests."], "structure": {"cell": {"a": 5.044, "b": 5.278, "c": 13.371, "beta": 112.07}, "sites": [["Sn", "2a", 0, 0, 0], ["Sn", "4e", 0.3165, 0.0501, 0.3326], ["F", "4e", 0.086, 0.1115, 0.753], ["F", "4e", 0.1114, 0.1813, 0.4458], ["F", "4e", 0.2696, 0.6917, 0.4551], ["F", "4e", 0.3052, 0.0408, 0.1441]], "relaxed_in": "r²SCAN+rVV10", "starting_structure": "a calculated one from the Materials Project"}, "values": {"net_doping_per_cm3": [1e+18, 1e+19, 1e+20, 1e+21], "seebeck_coefficient_microvolt_per_K": {"300 K": [-538, -342, -170, -64], "600 K": [-657, -460, -270, -106], "900 K": [-711, -513, -318, -133]}, "seebeck_coefficient_with_scattering_by_density_of_states_microvolt_per_K": {"300 K": [-468, -272, -95, -38], "600 K": [-570, -373, -185, -69], "900 K": [-639, -441, -249, -98]}, "seebeck_coefficient_by_axis_microvolt_per_K": {"best conducting": {"300 K": [-543, -348, -178, -71], "600 K": [-668, -470, -280, -110], "900 K": [-718, -520, -323, -134]}, "second": {"300 K": [-534, -339, -167, -57], "600 K": [-651, -454, -263, -103], "900 K": [-708, -510, -315, -135]}, "third": {"300 K": [-531, -335, -160, -53], "600 K": [-642, -444, -254, -96], "900 K": [-699, -501, -306, -128]}}, "conductivity_over_relaxation_time_1e18_per_ohm_m_s": {"300 K": [0.035, 0.35, 3.4, 27], "600 K": [0.031, 0.31, 3.0, 25], "900 K": [0.027, 0.27, 2.6, 23]}, "conductivity_over_relaxation_time_by_axis_1e18_per_ohm_m_s": {"best conducting": {"300 K": [0.051, 0.51, 5.0, 46], "600 K": [0.047, 0.47, 4.7, 43], "900 K": [0.043, 0.43, 4.3, 39]}, "second": {"300 K": [0.028, 0.28, 2.7, 20], "600 K": [0.024, 0.23, 2.3, 18], "900 K": [0.02, 0.2, 2.0, 17]}, "third": {"300 K": [0.027, 0.27, 2.5, 17], "600 K": [0.021, 0.21, 2.0, 15], "900 K": [0.018, 0.17, 1.7, 14]}}, "fermi_level_above_the_conduction_band_bottom_eV": {"300 K": [-0.09, -0.03, 0.05, 0.19], "600 K": [-0.25, -0.14, -0.01, 0.17], "900 K": [-0.44, -0.26, -0.08, 0.15]}, "conductivity_mass_in_electron_masses": {"300 K": [0.8, 0.8, 0.83, 1.0], "600 K": [0.91, 0.92, 0.94, 1.1], "900 K": [1.0, 1.0, 1.1, 1.2]}, "seebeck_mass_in_electron_masses": {"300 K": [1.4, 1.4, 1.6, 2.2], "600 K": [1.8, 1.8, 1.8, 1.9], "900 K": [1.8, 1.8, 1.8, 1.7]}, "highest_power_factor_over_relaxation_time_1e10_W_per_m_K2_s": {"300 K": 14, "600 K": 32, "900 K": 44}, "doping_at_that_power_factor_per_cm3": {"300 K": 5e+20, "600 K": 5e+20, "900 K": 6e+20}, "seebeck_coefficient_at_that_power_factor_microvolt_per_K": {"300 K": -96, "600 K": -150, "900 K": -172}, "with_a_coefficient_of_at_least_100_microvolt_per_K": {"highest_power_factor_over_relaxation_time_1e10_W_per_m_K2_s": {"300 K": 13}, "doping_at_that_power_factor_per_cm3": {"300 K": 4e+20}, "seebeck_coefficient_at_that_power_factor_microvolt_per_K": {"300 K": -101}}, "gap_of_these_bands_eV": 3.78}, "ground_state": {"method": "r²SCAN+rVV10", "program": "dft", "energy_above_hull_meV_per_atom": 0, "magnetic_order": "none"}, "notes_on_the_results": {"notes": ["The bands have a gap of 3.78 eV, against a gap of 3.79 eV without spin–orbit coupling.", "The sums count the calculated bands' states within 1.2 eV of the band edges, with BoltzTraP2's limit on the Fermi function's argument (fd._FD_XMAX) set to 60. For the second set, our script finds the mean squared velocity at each energy in bins of 0.005 meV, on up to eight randomly shifted k-meshes.", "BoltzTraP2 interpolated the bands from 2,590 k-points that symmetry leaves distinct, and misses further points near the edges by about 1 meV. The crystal's lattice planes lie up to 12.4 Å apart, so each k-point near a band edge was put on a line of 16 across the zone, at right angles to those planes. As a check, the sums were repeated with lines of half as many, and with a Fourier series that is smoother from one line to the next, each time with other random shifts. That changes the given tables of Seebeck coefficients and conductivities by 2% or less, with a coefficient's size taken as at least 86 μV/K and at most 500.", "The highest power factor is sought among the dopings of 10¹⁷ to 10²¹ per cm³ that give the coefficient the carriers' own sign, and leave the Fermi level within 0.5 eV of the gap. At 300 K its coefficient is under 100 μV/K in size, so the carriers' own conduction of heat would leave a poor thermoelectric."]}, "run_times": {"this_property": ["r²SCAN single point (22 atoms, 32 k-points): 10 s on 4 vCPUs (AMD EPYC).", "r²SCAN single point (22 atoms, 120 k-points): 9 s on 16 vCPUs (AMD EPYC).", "r²SCAN single point with band energies, 2 runs (22 atoms, 32 k-points): 7 s (bands at 31 k-points) and 12 s (bands at 90 k-points) on 16 vCPUs (AMD EPYC).", "r²SCAN+SOC single point with band energies, 3 runs (22 atoms, 32 k-points): from 34 s (bands at 39 k-points) to 1.7 min (bands at 198 k-points) on 16 vCPUs (AMD EPYC), summing to 3.1 min.", "r²SCAN+SOC single point with band energies, 12 runs (22 atoms, 32 k-points): from 81 s to 6.7 min (both of those: bands at 193 k-points) on 16 vCPUs (Intel Xeon), summing to 38 min.", "BoltzTraP2, band interpolation and Boltzmann transport, 3 runs (22 atoms, 6 bands): from 21 s (1,302 irreducible k-points) to 61 s (2,590 irreducible k-points) on 4 vCPUs (AMD EPYC), summing to 2.2 min.", "Together these used 11 vCPU-hours."]}}